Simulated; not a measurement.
{"formula": "SrTe", "space_group": "Pm-3m", "property": "refractive index and optical absorption", "method": {"name": "r²SCAN+rVV10 by independent particles, moved to HSE06's gap, without excitons, local fields, phonons or spin–orbit coupling", "program": "dft", "known_error": "In our tests on 54 crystals with direct gaps over 1.2 eV, it missed the refractive index measured below the gap by 3% on average, while Abbe numbers were about a quarter too high, and absorption near the edge was often only half the measured."}, "notes": ["If p, d or f levels of Te form a band edge, spin–orbit coupling mixes them, which can brighten a weak or forbidden transition, though not one that parity forbids.", "The onsets share the error of HSE06's gap. In our tests on 150 semiconductors to which it gave 1 to 4 eV, HSE06 missed the measured gap by 0.3 eV on average, and was up to about 1 eV too narrow in ionic ones.", "The remaining notes are on the crystal's structure and ground state.", "A real form can lie above another if it is made at high pressure or temperature. DFT can also misrank two forms, as r²SCAN puts rutile above anatase, and hcp Co above bcc.", "Without spin–orbit coupling, a narrow gap in r²SCAN+rVV10 of a compound of Sb, Te, Hg or Tl can be too wide as well as too narrow."], "caution": "Some of these results are doubtful; see the notes after them.", "values": {"refractive_index_at_long_wavelengths": 2.66, "electronic_permittivity": 7.06, "refractive_index_at_589_nm": 3.09, "abbe_number": null, "onset_of_direct_absorption_at_1_per_μm_eV": 2.19, "onset_above_band_gap_eV": 1.13, "onset_of_direct_absorption_at_10_per_μm_eV": 2.43, "direct_absorption_at_589_nm_per_μm": 0.16, "efficiency_of_an_ideal_solar_cell_0.5_μm_thick_by_direct_absorption_percent": 8.6}, "measured": ["Measured on SrTe (Fm-3m): refractive index 2.408 (at 589 nm).", "Measured on SrTe (Fm-3m): refractive index 2.367 (at 656 nm)."], "structure": {"cell": {"a": 4.052}, "sites": [["Sr", "1a", 0, 0, 0], ["Te", "1b", 0.5, 0.5, 0.5]], "relaxed_in": "r²SCAN+rVV10", "starting_structure": "a calculated one from the Materials Project"}, "ground_state": {"method": "r²SCAN+rVV10", "program": "dft", "energy_above_hull_meV_per_atom": 250, "magnetic_order": "none"}, "notes_on_the_results": {"notes": ["Every transition is moved up by 0.22 eV, which makes the least direct gap 1.06 eV, as in HSE06. That is also its band gap.", "The transition across r²SCAN+rVV10's least direct gap, at M, is forbidden or nearly so: its Kane energy 2|p|²/m is under 0.01 eV. The first transition at that point whose mean Kane energy is 1 eV or more lies 2.60 eV higher.", "Direct absorption that is under 1 per μm, but can still matter in a thick piece, begins at the least direct gap of 1.06 eV.", "Up to 8 eV, the mean ε₂, smoothed, has peaks of 4.2 at 3.1 eV, 16 at 4.8 eV and 7.3 at 6.8 eV.", "Light of 589 nm lies above the direct gap, so the index there is the real part of a complex one, which we haven't tested and which can change fast with the wavelength. The index rises by 0.2536 from 656 to 486 nm, for an Abbe number of 8.3, which doesn't count, since the crystal absorbs at or near those wavelengths.", "Sunlight (AM1.5G) offers 45.2 mA/cm² above the band gap of 1.06 eV, of which a film 500 nm thick on a mirror, with no reflection at its front, absorbs 12.7. With only the radiative loss of a perfect absorber with that gap, a film's efficiency would be 8.6%.", "The remaining notes are on the crystal's structure and ground state.", "The crystal lies 250 meV per atom above another structure of this formula, one from the Materials Project in space group Fm-3m."]}, "run_times": {"this_property": ["HSE06 single point (2 atoms, 256 k-points): 8 s on 16 vCPUs (AMD EPYC).", "r²SCAN+rVV10 single point with independent-particle optics, 2 runs (2 atoms, 256 k-points): 5 s (1 k-point for the optics, 10 empty bands) and 8 s (18 empty bands) on 4 vCPUs (AMD EPYC).", "Together these used 3.0 vCPU-minutes."]}}